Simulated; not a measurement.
{"material": "amorphous Zr₈₁Ba₁₉ oxide", "family": "optical oxide films and glasses", "design": {"base": "Zr", "second": "Ba", "second_percent": 19, "third": null, "third_percent": 0, "fourth": null, "fourth_percent": 0}, "nominal_atomic_percent": {"Ba": 6.76, "O": 64.41, "Zr": 28.83}, "method": "One cell of this glass, which learned potentials quenched from the melt and DFT then relaxed. One cell's values scatter about the glass's. Springs kept the hot anions from pairing. So fast a quench leaves more disorder than a real glass has, and the composition may really crystallise or unmix. VASP then calculated the cells in r²SCAN+rVV10 at one k-point, without spin. A learned potential proposes how the ions follow a strain or a field, and directions in which it slides are pinned. That can leave one cell's modulus a fifth too high. The moduli are Voigt's averages, an upper bound. Neighbours are counted within 1.32 times the cation's usual distance to its three nearest anions, and their means are over the cations. The mean bond length averages each kind of bond's median. The formation energy is from the elements' crystals and molecules, with no correction. The electrons' responses are plain r²SCAN's. The spectrum is of independent electrons on a finer mesh, with the empty bands raised by HSE06's shift. Tauc's line is fitted where α is 30,000 to 200,000 per cm, and no gap is given where it ends well below the cells' lowest transitions. The index is at 633 nm, from ε∞ in a finite field, with that spectrum's dispersion.", "check_against_measurements": {"summary": "Against measurements on dense films and bulk glasses of oxides and oxynitrides, this method's mean error, and its root-mean-square error in a change, were: density 1% low and 5% (45 cases); Young's modulus 18% low and 21% (29 cases); index 1% high and 3% (34 cases); dielectric constant κ 3% low and 37% (76 cases); Tauc gap 13% low and 23% (31 cases, and 1 with no value). Over amorphous materials of all sorts, they were 1% high and 2% for 50 bond lengths, and 1% high and 13% for 53 coordination numbers. No formation energy or thermal conductivity was compared.", "properties": {"density": {"bar": "met", "least_change_taken_as_resolved": "12%"}, "Young's modulus": {"bar": "missed, with an error in a change of 21% (23% among films), against a bar of 11% and 64% for predicting no change", "least_change_taken_as_resolved": "26%"}, "refractive index": {"bar": "missed, with an error in a change of 4.1% among films, against a bar of 3.5% and 19% for predicting no change", "least_change_taken_as_resolved": "7%"}, "dielectric constant κ": {"bar": "missed, with an error in a change of 37% (45% among films), against a bar of 15% and 90% for predicting no change", "least_change_taken_as_resolved": "57%"}, "Tauc gap": {"bar": "missed, with an error in a change of 23%, against a bar of 9% and 39% for predicting no change", "least_change_taken_as_resolved": "26%"}, "mean bond length": {"bar": "missed, with an error in a change of 2.7% among films, against a bar of 2% and 22% for predicting no change", "least_change_taken_as_resolved": "4%"}, "mean coordination number": {"bar": "missed, with an error in a change of 13% (15% among films), against a bar of 10% and 69% for predicting no change", "least_change_taken_as_resolved": "17%"}}}, "known_limit": "In the comparison with measurements, five of nine films with much La or Zr had a calculated κ of 1.6 to 1.8 times the measured one, though two of LaLuO₃ had a third too little. So a rise in κ that comes from adding either may not be real.", "atoms_in_the_cell": {"Ba": 6, "O": 64, "Zr": 29}, "density_g_per_cm3": 5.486, "youngs_modulus_gpa": 105.869, "mean_coordination": 6.629, "mean_bond_length_angstrom": 2.275, "formation_energy_ev_per_atom": -3.608, "static_dielectric_constant": 22.785, "refractive_index": 2.122, "tauc_gap_ev": 5.047, "bulk_modulus_gpa": 108.668, "shear_modulus_gpa": 39.574, "electronic_dielectric_constant": 4.353, "hse06_gap_between_levels_at_gamma_ev": 4.837, "failures": [], "structure_from_the_learned_potential": {"cubic_cell_side_angstrom": 11.092, "positions_angstrom": {"Ba": [[0.425, 9.726, 8.883], [10.076, 11.083, 5.545], [2.198, 1.138, 3.507], [8.114, 5.765, 9.058], [6.824, 2.922, 6.812], [7.98, 8.809, 3.524]], "O": [[8.146, 3.328, 4.493], [5.439, 8.717, 3.234], [2.305, 4.859, 9.051], [4.75, 4.495, 0.366], [7.523, 5.917, 2.753], [8.949, 10.983, 8.019], [3.87, 0.595, 1.611], [4.212, 9.712, 7.195], [1.278, 7.863, 6.946], [9.734, 7.001, 4.544], [5.624, 4.978, 8.144], [1.133, 11.004, 0.254], [5.486, 9.23, 0.088], [2.851, 1.683, 8.873], [7.1, 9.942, 5.936], [9.462, 2.389, 6.869], [3.66, 10.249, 4.584], [7.368, 4.72, 0.15], [0.002, 6.215, 8.483], [7.618, 7.823, 0.964], [6.304, 10.174, 9.054], [1.719, 8.091, 4.155], [3.515, 5.211, 6.331], [5.47, 6.821, 10.355], [10.778, 7.854, 2.196], [10.351, 4.569, 3.577], [9.527, 8.653, 6.944], [4.103, 7.628, 5.491], [5.418, 1.848, 10.326], [0.509, 8.049, 10.83], [0.644, 5.69, 5.58], [2.661, 5.647, 3.652], [0.238, 3.822, 10.66], [0.319, 10.593, 2.75], [9.169, 5.193, 6.475], [0.947, 5.382, 1.709], [6.264, 2.594, 1.77], [8.954, 0.572, 3.286], [5.224, 1.04, 7.192], [0.498, 2.011, 5.246], [9.45, 9.915, 0.843], [2.608, 3.073, 0.4], [0.394, 1.438, 8.539], [4.586, 6.298, 2.214], [2.718, 6.202, 11.073], [3.491, 10.015, 9.63], [5.766, 4.704, 5.097], [0.998, 3.764, 7.079], [8.63, 8.611, 9.712], [0.375, 2.287, 1.825], [9.923, 5.85, 0.166], [7.956, 0.794, 10.468], [10.306, 1.434, 10.699], [3.741, 3.353, 2.778], [6.334, 7.779, 7.92], [1.578, 10.885, 6.523], [6.084, 1.183, 4.485], [6.812, 10.758, 1.731], [3.036, 8.887, 1.893], [7.072, 6.844, 5.578], [3.711, 6.999, 8.303], [8.828, 2.596, 1.508], [8.101, 3.125, 9.191], [3.271, 2.49, 5.625]], "Zr": [[3.022, 5.014, 1.616], [5.314, 10.808, 5.681], [3.906, 4.122, 4.684], [0.809, 5.793, 10.368], [3.692, 7.652, 3.519], [5.359, 6.414, 6.599], [4.927, 9.999, 1.794], [4.23, 5.347, 9.637], [1.128, 9.305, 1.429], [9.425, 1.606, 8.84], [10.556, 3.662, 5.713], [7.769, 9.304, 7.763], [10.436, 3.961, 1.527], [10.323, 6.912, 6.524], [10.143, 0.651, 1.552], [7.354, 2.672, 11.042], [2.617, 9.179, 6.04], [4.406, 2.369, 0.969], [1.813, 1.902, 7.003], [9.603, 7.811, 0.45], [1.922, 5.812, 7.326], [7.451, 10.006, 10.983], [1.197, 1.933, 10.485], [7.47, 1.905, 3.253], [4.505, 0.507, 8.97], [4.836, 8.527, 9.246], [6.339, 6.134, 1.105], [8.026, 5.435, 4.543], [0.477, 6.441, 3.566]]}}, "structure_relaxed_by_dft": {"cubic_cell_side_angstrom": 11.079, "positions_angstrom": {"Ba": [[0.43, 9.714, 8.872], [10.055, 11.077, 5.552], [2.177, 1.143, 3.505], [8.123, 5.75, 9.045], [6.816, 2.921, 6.814], [7.989, 8.807, 3.539]], "O": [[8.147, 3.315, 4.488], [5.452, 8.7, 3.235], [2.299, 4.838, 9.042], [4.769, 4.489, 0.373], [7.511, 5.924, 2.759], [8.938, 10.968, 8.009], [3.836, 0.597, 1.59], [4.196, 9.722, 7.188], [1.276, 7.85, 6.932], [9.734, 7.0, 4.538], [5.626, 4.966, 8.141], [1.141, 10.993, 0.235], [5.477, 9.217, 0.11], [2.851, 1.67, 8.871], [7.097, 9.954, 5.928], [9.447, 2.381, 6.854], [3.656, 10.218, 4.548], [7.386, 4.712, 0.164], [11.076, 6.207, 8.477], [7.615, 7.827, 0.967], [6.294, 10.159, 9.059], [1.724, 8.075, 4.169], [3.52, 5.197, 6.318], [5.468, 6.805, 10.35], [10.775, 7.857, 2.194], [10.349, 4.564, 3.561], [9.511, 8.644, 6.936], [4.114, 7.623, 5.492], [5.402, 1.842, 10.307], [0.517, 8.038, 10.815], [0.646, 5.674, 5.572], [2.639, 5.632, 3.645], [0.214, 3.816, 10.638], [0.321, 10.582, 2.737], [9.155, 5.187, 6.469], [0.941, 5.376, 1.688], [6.247, 2.606, 1.768], [8.936, 0.555, 3.292], [5.227, 1.041, 7.183], [0.501, 2.016, 5.241], [9.431, 9.909, 0.842], [2.606, 3.102, 0.393], [0.395, 1.439, 8.526], [4.588, 6.271, 2.233], [2.732, 6.19, 11.055], [3.475, 9.974, 9.629], [5.79, 4.72, 5.096], [0.998, 3.762, 7.069], [8.623, 8.606, 9.699], [0.375, 2.286, 1.793], [9.906, 5.845, 0.181], [7.947, 0.792, 10.452], [10.289, 1.429, 10.68], [3.728, 3.344, 2.775], [6.322, 7.769, 7.919], [1.57, 10.873, 6.506], [6.054, 1.197, 4.473], [6.795, 10.783, 1.733], [3.041, 8.873, 1.897], [7.075, 6.867, 5.583], [3.709, 6.97, 8.29], [8.812, 2.572, 1.509], [8.087, 3.13, 9.176], [3.281, 2.485, 5.612]], "Zr": [[3.009, 5.003, 1.62], [5.304, 10.8, 5.665], [3.921, 4.116, 4.675], [0.812, 5.787, 10.36], [3.703, 7.644, 3.519], [5.358, 6.413, 6.604], [4.918, 10.001, 1.81], [4.224, 5.322, 9.631], [1.141, 9.303, 1.412], [9.411, 1.607, 8.828], [10.536, 3.663, 5.691], [7.759, 9.294, 7.753], [10.396, 3.966, 1.505], [10.321, 6.911, 6.511], [10.117, 0.654, 1.552], [7.325, 2.664, 11.016], [2.599, 9.173, 6.015], [4.394, 2.37, 0.967], [1.815, 1.905, 7.001], [9.594, 7.809, 0.458], [1.927, 5.797, 7.314], [7.437, 9.989, 10.975], [1.194, 1.929, 10.48], [7.457, 1.897, 3.241], [4.499, 0.48, 8.949], [4.826, 8.497, 9.253], [6.336, 6.122, 1.106], [7.99, 5.426, 4.554], [0.48, 6.428, 3.558]]}}, "run_times": ["melt and quench on the learned potential PET-MAD-S 1.6 (with VASP's single points, to correct its pressure), 6 runs (99 to 101 atoms): 7,111 to 7,963 s each on 4 vCPUs (AMD EPYC).", "r²SCAN+rVV10 relaxation in VASP, 6 runs (99 to 101 atoms): 532 to 813 s each on 16 vCPUs (AMD EPYC, Intel Xeon).", "r²SCAN response to a field in VASP, 4 runs (99 to 101 atoms): 1,458 to 3,001 s each on 16 vCPUs (AMD EPYC, Intel Xeon).", "r²SCAN+rVV10 force constants in VASP, 4 runs (99 to 101 atoms): 528 to 794 s each on 16 vCPUs (AMD EPYC, Intel Xeon).", "r²SCAN+rVV10 elastic constants in VASP, 5 runs (99 to 101 atoms): 745 to 1,268 s each on 16 vCPUs (AMD EPYC, Intel Xeon).", "HSE06 levels in VASP, 4 runs (99 to 101 atoms): 274 to 446 s each on 16 vCPUs (AMD EPYC).", "r²SCAN optical spectrum in VASP, 4 runs (99 to 101 atoms): 796 to 1,240 s each on 16 vCPUs (AMD EPYC, Intel Xeon).", "r²SCAN+rVV10 elastic constants in VASP, with no result: 1,467 s on 16 vCPUs (AMD EPYC)."]}